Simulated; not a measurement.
{"formula": "CsYPuBr6", "space_group": "P-31c", "property": "refractive index and optical absorption", "method": {"name": "r²SCAN+rVV10 by independent particles, moved to HSE06's gap, without excitons, local fields, phonons or spin–orbit coupling", "program": "dft", "known_error": "In our test on PbTe, whose gap spin–orbit coupling nearly closes, this method falsely made it a solar cell of 28% efficiency."}, "notes": ["Spin–orbit coupling, which is left out, splits a partly filled f shell, and may change the gap and this spectrum markedly.", "The onsets share the error of HSE06's gap. We have no test on such magnets, and in our tests on four magnetic dioxides of actinides HSE06 missed the measured gap by 0.3 eV on average.", "Coordinates of k are in the reciprocal axes of the conventional cell.", "The remaining notes are on the crystal's structure and ground state.", "A partly filled 5f shell has several states in r²SCAN, and a calculation can end in one that is up to 0.1 eV per atom above the lowest, with another gap and another ranking of the magnetic orders.", "r²SCAN puts the filled 5f levels of plutonium too high and the empty ones too low, so the real gap may be much wider than r²SCAN's, as it was by 1.5 to 2 eV in our tests of three dioxides.", "The ground state's two gaps alone don't show whether spin–orbit coupling has inverted the bands.", "With spin–orbit coupling a gap in r²SCAN+rVV10 is usually too narrow, unless the bands are inverted, so it needn't be nearer the real one than the gap without.", "r²SCAN+rVV10 can choose the wrong magnetic order, or give one to a crystal that really has none."], "caution": "Some of these results are doubtful; see the notes after them.", "values": {"refractive_index_at_long_wavelengths": 1.87, "electronic_permittivity": 3.5, "refractive_index_at_589_nm": 1.43, "refractive_index_at_589_nm_by_polarisation": {"across c": 1.24, "along c": 1.77}, "birefringence_at_long_wavelengths": 0.182, "birefringence_at_589_nm": 0.53, "abbe_number": null, "onset_of_direct_absorption_at_1_per_μm_eV": 1.7, "onset_above_band_gap_eV": 0.02, "onset_of_direct_absorption_at_10_per_μm_eV": 1.77, "direct_absorption_at_589_nm_per_μm": 3.0, "efficiency_of_an_ideal_solar_cell_0.5_μm_thick_by_direct_absorption_percent": 24.7}, "structure": {"cell": {"a": 7.585, "c": 14.815}, "sites": [["Cs", "2b", 0, 0, 0], ["Y", "2c", "1/3", "2/3", 0.25], ["Pu", "2d", "2/3", "1/3", 0.25], ["Br", "12i", 0.018, 0.3915, 0.1372]], "relaxed_in": "r²SCAN+rVV10", "starting_structure": "a calculated one from the Alexandria database"}, "ground_state": {"method": "r²SCAN+rVV10", "program": "dft", "energy_above_hull_meV_per_atom": 54, "magnetic_order": "ferromagnetic", "kind_of_order_is_decided_in_this_method": false}, "notes_on_the_results": {"notes": ["Spin–orbit coupling takes much of r²SCAN+rVV10's gap, so this spectrum, which lacks it, may be far from the real one.", "Every transition is moved up by 1.07 eV, which makes the least direct gap 1.70 eV, as in HSE06. The band gap in HSE06 is 1.68 eV, and without phonons nothing is absorbed between the two.", "The transition across r²SCAN+rVV10's least direct gap, at a point near k = (0.25, 0.25, 0.29), is weak: its Kane energy 2|p|²/m is 0.01 eV, as a mean over polarisations (0.02 across c and 0.00 along c). That is summed over the 2 transitions within about 0.03 eV of the lowest. No transition at that point up to 3.0 eV higher has a mean Kane energy of 1 eV. But absorption is strong just above that gap, so the transition across the least direct gap doesn't describe the edge.", "The polarisations' onsets lie close together: their spread, from where one reaches 1 per μm to where all do, is 0.08 eV.", "Up to 9 eV, the mean ε₂, smoothed by 0.1 eV, has 5 peaks, of which the lowest in energy and the most prominent are 2.9 at 1.8 eV, 1.5 at 2.4 eV, 0.47 at 3.6 eV and 4.3 at 6.7 eV.", "Light of 589 nm lies above the direct gap, so the index there is the real part of a complex one, which we haven't tested and which can change fast with the wavelength. The mean index rises by 0.0661 from 656 to 486 nm, for an Abbe number of 6.7, which doesn't count, since the crystal absorbs at or near those wavelengths.", "Sunlight (AM1.5G) offers 23.0 mA/cm² above the band gap of 1.68 eV, of which a film 500 nm thick on a mirror, with no reflection at its front, absorbs 19.5. With only the radiative loss of a perfect absorber with that gap, a film's efficiency would be 24.7%. That is as uncertain as the absorption near the edge.", "The shift exceeds the gap that it corrects, so the strength of the absorption near the edge is uncertain. Where that absorption is strong, the index is uncertain too, even at long wavelengths. In a magnet one shift for all transitions is crude, and those within an ion's own shell, which colour many such crystals, are missing. With Pu, spin–orbit coupling could lower the edge by anything from almost nothing to about 1.2 eV, and no value from this spectrum is corrected for that. If p, d or f levels of Pu form a band edge, spin–orbit coupling mixes them, which can brighten a weak or forbidden transition, though not one that parity forbids. r²SCAN+rVV10 misplaces the f levels of Pu, so the transitions from or to them are unreliable.", "The remaining notes are on the crystal's structure and ground state.", "The ground state's moments on plutonium are the spins alone, without the orbital moments that spin–orbit coupling brings. The real moments on plutonium, and their order, may be quite different, or they may vanish.", "The magnetic order is undecided, since the lowest states are too close to rank with confidence. The spins lie 7.6 Å or more apart and hardly couple, so they would be paramagnetic at all but the lowest temperatures."]}, "run_times": {"this_property": ["HSE06 single point with band energies (18 atoms, 12 k-points, bands at 3 k-points, spin-polarised): 7.4 min on 16 vCPUs (Intel Xeon).", "HSE06 single point with band energies (18 atoms, 12 k-points, bands at 3 k-points, spin-polarised): 3.5 min on 32 vCPUs (Intel Xeon).", "PBEsol+U single point, 2 runs (18 atoms, 4 k-points, spin-polarised): 13 to 16 s each on 4 vCPUs (Intel Xeon).", "PBEsol+U search for the lowest filling of the orbitals (18 atoms, 4 k-points, spin-polarised, light settings): 11 s on 4 vCPUs (Intel Xeon).", "r²SCAN+rVV10 single point with independent-particle optics, 2 runs (18 atoms, 75 k-points, spin-polarised): 66 s (1 k-point for the optics, 66 empty bands) and 18 min (157 empty bands, k·p interpolation between the k-points) on 16 vCPUs (Intel Xeon).", "Together these used 8.9 vCPU-hours."]}}